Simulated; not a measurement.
{"formula": "Mg6NiMnO8", "space_group": "P4/mmm", "property": "electronic permittivity and Born charges", "method": {"name": "HSE06 perturbation theory, with the ions held, on the structure from r²SCAN+U (U = 2.4 eV on Ni and 1.7 eV on Mn), in its magnetic order and averaged over that order's domains", "program": "dft", "known_error": "In our tests of HSE06 on 15 magnetic insulators, beside four in which it gave no value or didn't finish, the electronic permittivity was typically 6% from the measured one, and no crystal's mean error was much over 10%, except in two compounds of Eu, whose values were 20 and 51% too high."}, "notes": ["The indices and the reflectance, at normal incidence, hold well below the gap and above the vibrations, and the polarisability is by Clausius and Mossotti's relation. A single permittivity is a mean over directions, and the single index and the reflectance follow from the mean electronic permittivity. The principal indices are listed lowest first, and the birefringence is their spread.", "Tensors have x along a and y in the plane of a and b, and a Born tensor is that of the atom at its site's listed position, with a row for each direction of the field. An element's sites are numbered in the structure's order.", "The structure's stability wasn't tested in HSE06.", "The remaining notes are on the crystal's structure and ground state.", "In our tests on oxides, the gap in r²SCAN with a U missed measured ones by 0.5 eV on average, and was about as often too wide as too narrow.", "r²SCAN+U can choose the wrong magnetic order, or give one to a crystal that really has none."], "caution": "The crystal's structure or ground state is in some doubt; see the notes after the results.", "structure": {"cell": {"a": 4.243, "c": 8.473}, "sites": [["Mg", "1a", 0, 0, 0], ["Mg", "1c", 0.5, 0.5, 0], ["Mg", "4i", 0, 0.5, 0.249], ["Ni", "1b", 0, 0, 0.5], ["Mn", "1d", 0.5, 0.5, 0.5], ["O", "2e", 0, 0.5, 0.5], ["O", "2f", 0, 0.5, 0], ["O", "2g", 0, 0, 0.2501], ["O", "2h", 0.5, 0.5, 0.2419]], "relaxed_in": "r²SCAN+U (U = 2.4 eV on Ni and 1.7 eV on Mn)", "starting_structure": "a calculated one from the Materials Project"}, "values": {"electronic_permittivity": 3.44, "refractive_index": 1.85, "principal_refractive_indices": [1.829, 1.866, 1.866], "birefringence": 0.038, "reflectance_below_the_gap": 0.089, "electronic_polarisability_Å3_per_formula_unit": 16.3, "electronic_permittivity_tensor": [[3.48, 0, 0], [0, 3.48, 0], [0, 0, 3.34]], "born_charges_e": [{"site": "Mg1", "mean": 2.11, "tensor": [[2.02, 0, 0], [0, 2.02, 0], [0, 0, 2.29]]}, {"site": "Mg2", "mean": 2.05, "tensor": [[1.99, 0, 0], [0, 1.99, 0], [0, 0, 2.17]]}, {"site": "Mg3", "mean": 2.03, "tensor": [[2.03, 0, 0], [0, 2.01, 0], [0, 0, 2.05]]}, {"site": "Ni", "mean": 1.99, "tensor": [[2.1, 0, 0], [0, 2.1, 0], [0, 0, 1.78]]}, {"site": "Mn", "mean": 2.26, "tensor": [[2.36, 0, 0], [0, 2.36, 0], [0, 0, 2.08]]}, {"site": "O1", "mean": -2.13, "tensor": [[-2.33, 0, 0], [0, -2.51, 0], [0, 0, -1.54]]}, {"site": "O2", "mean": -2.08, "tensor": [[-2.01, 0, 0], [0, -2.0, 0], [0, 0, -2.22]]}, {"site": "O3", "mean": -2.02, "tensor": [[-1.9, 0, 0], [0, -1.9, 0], [0, 0, -2.25]]}, {"site": "O4", "mean": -2.05, "tensor": [[-1.95, 0, 0], [0, -1.95, 0], [0, 0, -2.24]]}]}, "ground_state": {"method": "r²SCAN+U", "program": "dft", "energy_above_hull_meV_per_atom": 20, "magnetic_order": "antiferromagnetic"}, "notes_on_the_results": {"notes": ["The remaining notes are on the crystal's structure and ground state.", "Another structure of this formula, one from the Materials Project in space group P4/mmm too but with its atoms arranged differently, lies 6 meV per atom below the crystal.", "The lowest calculated mixture of competing phases rests on the fitted energy of Ni, with which that metal's compounds are usually off by 0.1 eV for each of its atoms, and seldom by over 0.3. Alloys and other metal-rich compounds of Ni are left out in r²SCAN+U, and one of them might lower the mixture."]}, "run_times": {"this_property": ["HSE06 single point (32 atoms, 3×3×3 k-mesh, spin-polarised): 42 s on 16 vCPUs (Intel Xeon).", "HSE06 DFPT permittivity and Born charges with their ground state (32 atoms, 3×3×3 k-mesh, further k-points of its own for the field's response, spin-polarised): 9.6 min on 32 vCPUs (Intel Xeon).", "Together these used 5.3 vCPU-hours."]}}